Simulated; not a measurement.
{"formula": "SrRuO4", "space_group": "I4_1/a", "property": "quasiparticle band gap", "method": {"name": "G₀W₀ from r²SCAN, without phonons or spin–orbit coupling", "program": "VASP 6.6.1", "known_error": "We have no test on such magnets, and in our tests on 16 magnetic insulators of 3d metals, G₀W₀ from r²SCAN missed the measured gap, mostly an optical one, by 0.35 eV on average and by 1.1 at worst, and was usually too narrow."}, "notes": ["Whether the gap is direct is judged in the zone of the magnetic cell, which is twice as large as the crystal's primitive cell and folds its bands.", "Spin–orbit coupling on Ru could move the gap by tenths of an eV or more, either way.", "VASP gives the quasiparticle levels, in the ground state's magnetic order, and our own scripts extrapolate them in k-points and basis and interpolate them between k-points.", "The remaining notes are on the crystal's structure and ground state.", "r²SCAN can choose the wrong magnetic order, or give one to a crystal that really has none."], "caution": "Some of these results are doubtful; see the notes after them.", "values": {"band_gap_eV": 2.37, "gap_type": "indirect, but nearly direct", "least_direct_gap_eV": 2.41, "numerical_error_eV": 0.17, "band_gap_with_spin_orbit_eV": null, "band_gap_in_r²SCAN_eV": 0.89, "quasiparticle_weight_at_valence_top": 0.72, "quasiparticle_weight_at_conduction_bottom": 0.72}, "structure": {"origin_choice": 2, "cell": {"a": 5.379, "c": 12.095}, "sites": [["Sr", "4a", 0, 0.25, 0.125], ["Ru", "4b", 0, 0.25, 0.625], ["O", "16f", 0.1367, 0.0101, 0.7052]], "relaxed_in": "r²SCAN", "starting_structure": "a calculated one from the Open Quantum Materials Database"}, "ground_state": {"method": "r²SCAN", "program": "our DFT code", "energy_above_hull_meV_per_atom": 0, "band_gap_eV": 0.89, "magnetic_order": "antiferromagnetic"}, "notes_on_the_results": {"notes": ["Other k-points, in another valley or along a flat band, lie so near an edge in energy that whether the gap is direct is too close to tell.", "By their charge within the atoms' spheres, the states at the top are 44% O p and 41% Ru d, and those at the bottom 52% Ru d and 28% O p. In these runs r²SCAN's own gap is 0.89 eV. The electrons' permittivity ε∞, in the RPA on r²SCAN's orbitals, is 4.0 on the finest mesh. The quasiparticles' weights Z are 0.72 at the top and 0.72 at the bottom.", "Convergence: meshes of 3 and 8 k-points, with the screening and the empty bands cut off at 100 eV, put the two edge states 2.45 eV apart. Extrapolating the mesh changes that by 0.00 eV, and extrapolating the basis by −0.08 eV. These steps are numerical, and only their sum is G₀W₀'s gap. The basis's effect was found on a coarse mesh, in the chemical cell with parallel spins, with cutoffs of up to 330 eV, and carried to these states by a fit on their orbitals. The gap's numerical error is about ±0.17 eV, mostly from the basis.", "With spin–orbit coupling and the spins along c, the gap is 2.34 eV. The shifts are those of like states in self-consistent r²SCAN+U, at the edges' k-points and others near them in energy. That run has a U of 4 eV, starts from the collinear filling of the d orbitals, and tries no other. These values with the coupling are unsure, since on Ru the coupling may be strong enough to reorder a shell or to bring another level to the gap, which such shifts would miss.", "The remaining notes are on the crystal's structure and ground state.", "An estimate puts this formula's other structure higher. It rests on a stored DFT result in VASP's r²SCAN, shifted by a fit to the scale of our DFT code's r²SCAN. Only the shift depends on a structure that a learned potential relaxed.", "The ground state leaves out spin–orbit coupling, which is strong on Ru, and can change or remove the moments, and with them the order and any gap."]}, "run_times": {"this_property": ["Our DFT code, r²SCAN single point with band energies (24 atoms, 128 k-points, bands at 1 k-point, spin-polarised): 4 s on one H100 GPU."]}}